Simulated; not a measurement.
{"formula": "C7H3NO4Pb", "space_group": "P2_1/c", "property": "relaxed structure and formation energy", "method": {"name": "r²SCAN+rVV10", "program": "dft", "known_error": "On molecular and organic crystals with hydrogen in our tests, none with a Hubbard U, it put 14 formation energies 0.1 eV per atom below their measured enthalpies, and made volumes 5% too small, on average. Its competing phases and elements may have used any of our builds. Put on one zero, their energies agreed within 0.13 meV per atom in nine of ten, but about one magnetic run in fifty ended in another state."}, "notes": ["The values with spin–orbit coupling rest on a further run, with no atom moved. All the others leave it out. In our tests on four compounds of Pb, formation energies lay 0.12 eV per atom below measured enthalpies on average without the coupling, and 0.03 below with it.", "The hull is built from a list of measured and predicted phases of these elements, in the same method. Most of those were relaxed by a learned potential and then loosely by DFT, which in a few left the potential's cell as it was.", "Without spin–orbit coupling, which lowers free atoms of Tl, Pb, Bi and Po, the cohesive energy is too high.", "An organic compound can lie far above the hull and still keep, since its bonds change only over high barriers.", "The groups are judged by their atoms' distances, and leave out bonds to metals.", "A label such as C1 counts that element's sites, in the structure's order.", "The formation energy is relative to fcc Pb, graphite, O₂ molecules, N₂ molecules and H₂ molecules.", "Our list of phases has no other structure of this formula, so none was compared.", "The gap in r²SCAN+rVV10 is typically 20 to 30% too narrow, by our tests."], "values": {"formation_energy_eV_per_atom": -0.524, "energy_above_hull_meV_per_atom": 205, "cohesive_energy_eV_per_atom": 5.54, "band_gap_eV": 3.09, "gap_is_direct": false, "least_direct_gap_eV": 3.24, "density_g_per_cm3": 3.43, "volume_Å3_per_atom": 11.28, "magnetic_order": "none", "formation_energy_with_spin_orbit_eV_per_atom": -0.502, "band_gap_with_spin_orbit_eV": 3.07, "least_direct_gap_with_spin_orbit_eV": 3.22, "covalent_groups_of_non_metals_per_formula_unit": {"C7H3NO4": 1}, "dimensions_of_bonding": 2, "is_polar": false, "nearest_neighbours_Å": {"C–H": 1.08, "C–O": 1.24, "C–N": 1.33, "C–C": 1.39, "Pb–O": 2.39}, "neighbours": {"Pb": "7 O at 2.39 to 2.87 Å and 1 N at 2.64 Å [1 more O at 3.13 Å]", "C1 and C3": "2 O at 1.24 to 1.28 Å (123 to 124° apart) and 1 C at 1.50 Å", "C2": "1 N at 1.34 Å and 2 C at 1.39 and 1.50 Å", "C4": "3 C (2 at 1.39 and 1 at 1.50 Å)", "C5": "1 H at 1.08 Å, 1 N at 1.33 Å and 1 C at 1.39 Å (N–C–C 122°)", "C6 and C7": "1 H at 1.08 Å and 2 C at 1.39 Å (C–C–C 119°)", "O1 and O2": "1 C at 1.25 to 1.28 Å and 2 Pb at 2.55 to 2.87 Å", "O3": "1 C at 1.27 Å and 2 Pb at 2.39 and 2.71 Å", "O4": "1 C at 1.24 Å and 1 Pb at 2.84 Å (C–O–Pb 85°)", "N": "2 C at 1.33 and 1.34 Å (119° apart) and 1 Pb at 2.64 Å", "H1, H2 and H3": "1 C at 1.08 Å"}, "shortest_distances_of_other_pairs_Å": {"Pb–C": 2.99}, "lowest_mixture_of_other_formulas": [{"formula": "NH4CH2O2N", "space_group": "Ibam", "share_of_atoms": 0.344, "formation_energy_eV_per_atom": -0.731, "structure_is_from": "the Materials Project"}, {"formula": "C", "share_of_atoms": 0.344}, {"formula": "PbCO3", "space_group": "Pnma", "share_of_atoms": 0.312, "formation_energy_eV_per_atom": -1.531, "structure_is_from": "the Materials Project"}], "energy_above_that_mixture_meV_per_atom": 205}, "structure": {"cell": {"a": 11.535, "b": 4.436, "c": 14.106, "beta": 89.76}, "sites": [["Pb", "4e", 0.1066, 0.0257, 0.3588], ["C", "4e", 0.1123, 0.1556, 0.1237], ["C", "4e", 0.2223, 0.5241, 0.6326], ["C", "4e", 0.2716, 0.0666, 0.9603], ["C", "4e", 0.2986, 0.5583, 0.5565], ["C", "4e", 0.3398, 0.6975, 0.2312], ["C", "4e", 0.4002, 0.7204, 0.571], ["C", "4e", 0.4213, 0.6563, 0.1595], ["O", "4e", 0.0349, 0.1086, 0.1869], ["O", "4e", 0.1015, 0.1579, 0.5582], ["O", "4e", 0.1923, 0.5665, 0.4136], ["O", "4e", 0.3254, 0.21, 0.4303], ["N", "4e", 0.2426, 0.6451, 0.718], ["H", "4e", 0.3518, 0.6008, 0.301], ["H", "4e", 0.462, 0.7479, 0.014], ["H", "4e", 0.5002, 0.5316, 0.1727]], "relaxed_in": "r²SCAN+rVV10", "before_relaxation": {"source": "a measured one from the Crystallography Open Database", "space_group": "P2_1/c", "cell": {"a": 11.694, "b": 4.539, "c": 14.164, "beta": 90.05}, "sites": [["Pb", "4e", 0.1076, 0.0164, 0.3589], ["C", "4e", 0.1141, 0.163, 0.1231], ["C", "4e", 0.2208, 0.5178, 0.6321], ["C", "4e", 0.2687, 0.068, 0.958], ["C", "4e", 0.2951, 0.558, 0.5526], ["C", "4e", 0.3383, 0.712, 0.23], ["C", "4e", 0.3932, 0.716, 0.5715], ["C", "4e", 0.4192, 0.675, 0.1603], ["O", "4e", 0.0381, 0.12, 0.1883], ["O", "4e", 0.1007, 0.16, 0.5591], ["O", "4e", 0.1905, 0.561, 0.4106], ["O", "4e", 0.3222, 0.2137, 0.4294], ["N", "4e", 0.2437, 0.6315, 0.717], ["H", "4e", 0.3506, 0.6251, 0.2885], ["H", "4e", 0.4441, 0.7482, 0.0224], ["H", "4e", 0.4882, 0.5802, 0.1723]]}}, "measured": ["Measured at 297 K: a = 11.694 Å, b = 4.539 Å, c = 14.164 Å and β = 90.05° (Lush and Shen, Acta Crystallographica E, 2011; COD 2229278). The relaxed volume is 4.0% smaller. In the measured cell, the relaxed fractional coordinates put every atom but H within 0.09 Å of its measured place, and every H within 0.27 Å. A measured place of H is often rough, above all where it was found with X-rays, which hardly see H and put it too near the atom that it is bonded to."], "notes_on_the_results": {"notes": ["DFT reaches this structure both by itself and after a learned potential has taken the relaxation's first steps. No distortion of lower symmetry was looked for, except any that an order of spins or orbitals brings, so the crystal may be unstable against one.", "Through its 7 O and 1 N, Pb shares an edge with 1 Pb, and corners with 4 Pb. That count leaves out C.", "The strongest bonds, judged by their lengths, form layers, and the shortest contact between those is H–H at 2.40 Å. Between atoms other than H it is C–O at 3.18 Å.", "No moments survive from a start with parallel spins.", "The band gap is indirect, from a point near k = (0.5, 0.36, 0) to Γ. The least direct gap lies at a point near k = (0.33, 0.24, 0). Here k is in the reciprocal axes of the conventional cell."]}, "run_times": {"relaxation_and_ground_state": ["The learned potential PET-MAD, first guess at the structure, which DFT may not use (64 atoms): 20 s on 4 vCPUs (Intel Xeon).", "r²SCAN+rVV10 single point, 3 runs (64 atoms, 12 k-points): from 8 s to 19 s (spin-polarised) on 16 vCPUs (AMD EPYC), summing to 44 s.", "r²SCAN+rVV10 relaxation, 4 runs (64 atoms): from 14 s (12 k-points, 2 steps) to 81 s (12 k-points, 13 steps) on 16 vCPUs, summing to 2.4 min.", "r²SCAN+rVV10 single point with band energies, 3 runs (64 atoms, 12 k-points): from 15 s (bands at 15 k-points) to 31 s (bands at 43 k-points) on 16 vCPUs (AMD EPYC), summing to 75 s.", "r²SCAN+rVV10+SOC single point with band energies (64 atoms, 12 k-points, bands at 13 k-points): 34 s on 16 vCPUs (AMD EPYC).", "Together these used 80 vCPU-minutes."]}}